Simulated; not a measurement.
{"formula": "Ca2AlO3Cl", "space_group": "P4/nmm", "property": "spin–orbit splittings at the band edges", "method": {"name": "r²SCAN with spin–orbit coupling", "program": "dft", "known_error": "In our tests on 11 semiconductors with no atom heavier than tellurium, r²SCAN's split-off energies were typically 5% under the measured ones (in Carrier and Wei, arXiv:cond-mat/0403409), while its gaps are usually too narrow, and its spin splittings have had only one test against measurement (Sakano et al., arXiv:1205.3005)."}, "notes": ["The bands, and so the gap, were made self-consistent with spin–orbit coupling, with no atom moved.", "The crystal has an inversion, which with time reversal keeps every level twofold, so no band's spins are split.", "Coordinates of k are in the reciprocal axes of the conventional cell.", "The remaining notes are on the crystal's structure and ground state.", "The gap in r²SCAN+rVV10 is typically 20 to 30% too narrow, by our tests."], "values": {"r²SCAN_gap_without_the_coupling_eV": 4.48, "r²SCAN_gap_with_the_coupling_eV": 4.48, "valence_top_at": "near k = (0.5, 0.5, 0.42)", "conduction_bottom_at": "Γ", "valence_spin_splitting_meV": 0, "valence_spin_splitting_coefficient_α_eV_Å": 0, "conduction_spin_splitting_meV": 0, "conduction_spin_splitting_coefficient_α_eV_Å": 0}, "structure": {"origin_choice": 2, "cell": {"a": 3.665, "c": 14.015}, "sites": [["Ca", "2c", 0.25, 0.25, 0.089], ["Ca", "2c", 0.25, 0.25, 0.3303], ["Al", "2c", 0.25, 0.25, 0.8001], ["O", "2c", 0.25, 0.25, 0.9281], ["O", "4f", 0.75, 0.25, 0.2233], ["Cl", "2c", 0.25, 0.25, 0.5846]], "relaxed_in": "r²SCAN+rVV10", "starting_structure": "a calculated one, made by putting other elements into a structure from the Materials Project or the Crystallography Open Database and relaxing it with the learned potential PET-OMat"}, "ground_state": {"method": "r²SCAN+rVV10", "program": "dft", "energy_above_hull_meV_per_atom": 0, "magnetic_order": "none"}, "notes_on_the_results": {"notes": ["Without the coupling, neither edge is a threefold level that lies clear of the other bands, so no split-off energy is given."]}, "run_times": {"this_property": ["r²SCAN single point, 2 runs (14 atoms): 9 s (50 k-points) and 11 s (196 k-points) on 4 vCPUs (Intel Xeon).", "r²SCAN single point with band energies, 2 runs (14 atoms, 50 k-points): 8 s (bands at 6 k-points) and 13 s (bands at 41 k-points) on 4 vCPUs (Intel Xeon).", "r²SCAN+SOC single point with band energies (14 atoms, 50 k-points, with a search for the band edges over many further k-points): 14 s on 16 vCPUs (Intel Xeon).", "Together these used 6.5 vCPU-minutes."]}}